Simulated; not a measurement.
{"formula": "NpCl5", "space_group": "I4/m", "property": "band gap", "method": {"name": "HSE06, without phonons or spin–orbit coupling", "program": "dft", "known_error": "We have no test on such magnets, and in our tests on four magnetic dioxides of actinides HSE06 missed the measured gap by 0.3 eV on average."}, "notes": ["Whether the gap is direct is judged in the zone of the magnetic cell, which is twice as large as the crystal's primitive cell and folds its bands.", "Spin–orbit coupling, which is left out, splits a partly filled f shell, and may change this gap markedly.", "The remaining notes are on the crystal's structure and ground state.", "A partly filled 5f shell has several states in r²SCAN, and a calculation can end in one that is up to 0.1 eV per atom above the lowest, with another gap and another ranking of the magnetic orders.", "The ground state's moments on neptunium are the spins alone, without the orbital moments that spin–orbit coupling brings. The real moments on neptunium, and their order, may be quite different, or they may vanish.", "r²SCAN puts the filled 5f levels of neptunium too high and the empty ones too low, so the real gap may be much wider than r²SCAN's, as it was by 1.5 to 2 eV in our tests of three dioxides.", "r²SCAN+rVV10 can choose the wrong magnetic order, or give one to a crystal that really has none."], "caution": "The crystal's structure or ground state is in some doubt; see the notes after the results.", "values": {"band_gap_eV": 2.85, "gap_type": "direct", "least_direct_gap_eV": 2.85, "band_gap_with_spin_orbit_eV": null}, "structure": {"cell": {"a": 8.041, "c": 5.356}, "sites": [["Np", "2a", 0, 0, 0], ["Cl", "2b", 0, 0, 0.5], ["Cl", "8h", 0.0845, 0.2935, 0]], "relaxed_in": "r²SCAN+rVV10", "starting_structure": "a calculated one from the Alexandria database"}, "ground_state": {"method": "r²SCAN+rVV10", "program": "dft", "energy_above_hull_meV_per_atom": 36, "band_gap_eV": 1.25, "band_gap_with_spin_orbit_eV": 1.23, "magnetic_order": "antiferromagnetic"}, "notes_on_the_results": {"notes": ["HSE06 with spin–orbit coupling isn't set up here for magnets. The change that the coupling makes in r²SCAN+rVV10 would leave a gap of 2.83 eV, but what it does to this partly filled shell there needn't hold in HSE06.", "The remaining notes are on the crystal's structure and ground state.", "In its magnetic order, a distortion strains the crystal by up to 0.2%, which is averaged out in the structure that is given."]}, "run_times": {"this_property": ["HSE06 single point with band energies, 2 runs (12 atoms, 24 k-points, bands at 5 k-points, spin-polarised): 3.5 to 7.5 min each on 16 vCPUs.", "PBEsol+U single point, 2 runs (12 atoms, 12 k-points, spin-polarised): 11 to 33 s each on 4 vCPUs (Intel Xeon).", "PBEsol+U single point (12 atoms, 12 k-points, spin-polarised): 46 s on 16 vCPUs (Intel Xeon).", "PBEsol+U search for the lowest filling of the orbitals (12 atoms, 12 k-points, spin-polarised, light settings): 90 s on 4 vCPUs (Intel Xeon).", "Together these used 3.3 vCPU-hours."]}}